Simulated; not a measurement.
{"formula": "Ba4Zr3S10", "space_group": "I4/mmm", "property": "Raman spectrum", "method": {"name": "harmonic modes at Γ, from force constants by displacements in r²SCAN+rVV10, and Born charges and Raman tensors by perturbation theory in r²SCAN, with Placzek's formula for a powder's areas at 532 nm and 300 K, off resonance", "program": "The DFT code, with our own scripts for the modes, their symmetries and their areas", "known_error": "In our tests on 40 insulators, half of 110 measured Raman lines were met within 1.4%, and nine in ten within 7%; the line of largest area was the one that is measured strongest in 8 of 10 crystals (whose spectra we took from memory), and no efficiency was set against a measured one."}, "notes": ["Strongest means of largest area. Widths aren't calculated, and a narrow line may stand taller.", "Only a few kinds of bond are examined in naming a mode's motion, so it may also stretch others.", "Wavevectors q are in the reciprocal axes of the conventional cell."], "caution": "Some of these results are doubtful; see the notes after them.", "values": {"lines_allowed_by_symmetry": 14, "strongest_line_cm-1": 351, "strongest_line_percent_of_area": 47, "strongest_line_efficiency_1e-9_per_cm_per_sr": 1100, "total_efficiency_1e-9_per_cm_per_sr": 2300, "lines": [{"frequency_cm-1": 31, "symmetry": "Eg", "area_percent_of_strongest": null, "kinetic_energy_and_motion": "Ba 61%, Zr 23%, S 16%"}, {"frequency_cm-1": 41, "symmetry": "Eg", "area_percent_of_strongest": null, "kinetic_energy_and_motion": "Ba 96%"}, {"frequency_cm-1": 73, "symmetry": "Eg", "area_percent_of_strongest": 2, "kinetic_energy_and_motion": "Zr 41%, Ba 30%, S 28%"}, {"frequency_cm-1": 73, "symmetry": "A1g", "area_percent_of_strongest": 29, "kinetic_energy_and_motion": "Ba 95%"}, {"frequency_cm-1": 101, "symmetry": "A1g", "area_percent_of_strongest": 9, "kinetic_energy_and_motion": "Ba 95%"}, {"frequency_cm-1": 102, "symmetry": "Eg", "area_percent_of_strongest": 39, "kinetic_energy_and_motion": "S 73%, Zr 27%"}, {"frequency_cm-1": 111, "symmetry": "A1g", "area_percent_of_strongest": 11, "kinetic_energy_and_motion": "Zr 61%, S 35%"}, {"frequency_cm-1": 113, "symmetry": "Eg", "area_percent_of_strongest": 2, "kinetic_energy_and_motion": "S 87%"}, {"frequency_cm-1": 133, "symmetry": "B1g", "area_percent_of_strongest": "<1", "kinetic_energy_and_motion": "S 100%"}, {"frequency_cm-1": 136, "symmetry": "Eg", "area_percent_of_strongest": "<1", "kinetic_energy_and_motion": "S 100%"}, {"frequency_cm-1": 211, "symmetry": "A1g", "area_percent_of_strongest": 5, "kinetic_energy_and_motion": "S 74%, Zr 21%"}, {"frequency_cm-1": 344, "symmetry": "Eg", "area_percent_of_strongest": "<1", "kinetic_energy_and_motion": "S 93%; stretches Zr–S"}, {"frequency_cm-1": 351, "symmetry": "A1g", "area_percent_of_strongest": 100, "kinetic_energy_and_motion": "S 86%; stretches Zr–S"}, {"frequency_cm-1": 407, "symmetry": "A1g", "area_percent_of_strongest": 14, "kinetic_energy_and_motion": "S 95%; stretches Zr–S"}], "optical_modes_by_where_symmetry_allows_them": {"Raman": "6A1g + B1g + 7Eg", "infrared": "7A2u + 9Eu", "neither Raman nor infrared": "2B2u"}, "mean_electronic_permittivity": 7.4}, "structure": {"cell": {"a": 5.001, "c": 35.61}, "sites": [["Ba", "4e", 0, 0, 0.3001], ["Ba", "4e", 0, 0, 0.4322], ["Zr", "2a", 0, 0, 0], ["Zr", "4e", 0, 0, 0.143], ["S", "4c", 0, 0.5, 0], ["S", "4e", 0, 0, 0.0705], ["S", "4e", 0, 0, 0.2132], ["S", "8g", 0, 0.5, 0.1392]], "relaxed_in": "r²SCAN+rVV10", "starting_structure": "a calculated one from the Materials Project"}, "ground_state": {"method": "r²SCAN+rVV10", "program": "dft", "energy_above_hull_meV_per_atom": 13, "magnetic_order": "none"}, "notes_on_the_results": {"notes": ["Its lines under 50 cm⁻¹ aren't counted among the strongest, in the shares or in the efficiencies. They lie close to the laser's own line, and their areas go nearly as the inverse square of an unsure frequency. As calculated, and in percent of the strongest line above 50 cm⁻¹, those areas are 38 at 31 and 1 at 41 cm⁻¹.", "In the vibration at 351 cm⁻¹, with the largest move of an atom taken as 0.1 Å, the first-order changes of length include −0.01 to +0.12 Å for Zr–S (2.50 to 2.58 Å long, and changing most at 2.50) and −0.10 to +0.01 Å for Ba–S (3.09 to 3.57 Å long, and changing most at 3.09).", "For the three strongest lines above 50 cm⁻¹, the sites with at least 15% of the kinetic energy are: S3 (85%) in the A1g line at 351 cm⁻¹; S3 (38%), Zr2 (27%) and S4 (23%) in the Eg line at 102 cm⁻¹; Ba2 (82%) in the A1g line at 73 cm⁻¹. An element's sites are numbered in the structure's order.", "With a least direct gap of only 1.09 eV in r²SCAN+rVV10, the Raman strengths are rough, and in our test a gap of 1.2 eV gave ZnO the wrong strongest line. They grow fast as a gap narrows, so any error in the gap shows in them, and a laser of 2.33 eV that is near the real gap, or above it, gives other strengths, by resonance.", "Its harmonic spectrum, by frozen waves, has a mode of 86i cm⁻¹ at q = (1/2, 1/2, 0), so the crystal may distort at 0 K, and all of this is for the undistorted structure.", "The remaining notes are on the crystal's structure and ground state.", "At its size, the gap in r²SCAN+rVV10 is typically 20 to 40% too narrow, by our tests, and can be under half the real one."]}, "run_times": {"this_property": ["r²SCAN+rVV10 finite-difference Γ-point phonons with their ground state, 2 runs (17 atoms): 96 s (49 k-points) and 3.4 min (200 k-points) on 16 vCPUs (AMD EPYC).", "r²SCAN DFPT permittivity and Born charges with their ground state (17 atoms, 49 k-points, 200-point k-mesh for the density and further k-points of its own for the field's response): 78 s on 16 vCPUs (AMD EPYC).", "r²SCAN DFPT Raman tensors and χ⁽²⁾ with their ground state (17 atoms, 25 k-points, 200-point k-mesh for the density and further k-points of its own for the field's response): 3.8 min on 16 vCPUs (AMD EPYC).", "Together these used 2.7 vCPU-hours."]}}